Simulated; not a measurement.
{"formula": "SrLa5Al3", "space_group": "P6_3/mcm", "property": "optical response and colour of a metal", "method": {"name": "r²SCAN", "program": "dft", "known_error": "In our tests on 21 metals, its reflectance near 633 nm missed the measured one by 4 percentage points in the median, but by 19 to 28 in copper, TiN and AuAl₂, and in an earlier test by 38 in VN."}, "notes": ["The spectrum is that of independent particles, without local fields or spin–orbit coupling. The free electrons' damping isn't calculated, but taken as 0.1 eV. The transitions between bands are smeared by 0.1 eV, and their lifetimes, which would smooth peaks and dips, are left out.", "A reflectance is a flat surface's at normal incidence, and the colour is that of its mirror reflection in daylight. They and ε are means over polarisations. The film is free-standing and has that mean ε, and the sunlight is AM1.5G. The sphere is far smaller than the wavelength, and a value for a range is a mean over photon energy. The dip is the lowest clear local minimum from 390 to 750 nm, and its place is only rough.", "r²SCAN misplaces the f levels of La, so the transitions from or to them are unreliable.", "The lowest plasmon is taken as the first energy at which ε₁ rises through zero with an ε₂ under 2, or under 5 if that zero is sharp. The strongest peak of energy loss can lie far higher. Over 8 eV ε₁ often grazes zero, so the plasmon can be many eV wide, and another zero could have counted. Its energy hasn't been tested against measurement."], "structure": {"cell": {"a": 9.549, "c": 7.121}, "sites": [["Sr", "2b", 0, 0, 0], ["La", "4d", "1/3", "2/3", 0], ["La", "6g", 0.3387, 0, 0.25], ["Al", "6g", 0.669, 0, 0.25]], "relaxed_in": "r²SCAN", "starting_structure": "a guess, made by putting other elements into a known structure and scaling its cell"}, "values": {"unscreened_plasma_energy_of_free_electrons_eV": 2.33, "least_unscreened_plasma_energy_over_polarisations_eV": 1.98, "polarisation_of_plasmon_and_onset": "along c", "lowest_plasmon_eV": 11.63, "interband_onset_eV": null, "reflectance_percent": {"450 nm": 61, "550 nm": 58, "633 nm": 63, "650 nm": 63}, "permittivity_at_633_nm": {"ε1": -7.8, "ε2": 23}, "dip_in_reflectance": {"wavelength_nm": 540, "reflectance_percent": 58}, "interband_ε2": {"0.5 eV": 52, "0.75 eV": 37, "1 eV": 38, "1.25 eV": 35, "1.5 eV": 30, "2 eV": 21, "3 eV": 8.3, "5 eV": 4.7}, "plasmonic_quality_−ε1/ε2_at_633_nm": 0.34, "colour_CIELAB": {"L*": 82, "a*": 2, "b*": 0, "C*": 2}, "sunlight_absorbed_by_an_opaque_piece_percent": 40, "daylight_through_a_10_nm_film_percent": 23, "width_of_hyperbolic_range_eV": 0.0, "absorption_of_a_small_sphere_in_water_um2_per_um3": {"400 to 700 nm": 19, "700 to 1350 nm": 4.5}, "mean_interband_ε2_from_800_to_2500_nm": 37}, "ground_state": {"method": "r²SCAN", "program": "dft", "energy_above_hull_meV_per_atom": 58, "magnetic_order": "none"}, "notes_on_the_results": {"notes": ["The free electrons' plasma energy is 2.33 eV (2.0 across c and 2.9 along c). The plasmon is given for light polarised along c, where the crystal conducts best. That polarisation's ε₁ first rises through zero at 0.70 eV, but with an ε₂ of 24 that is too damped to count as a plasmon. The lowest zero that is sharp, or has little loss, is the plasmon at 11.63 eV.", "For light polarised along c, the ε₂ of the transitions between bands is already over 1 at 0.3 eV, the lowest energy that is looked at, so no onset is given. A clear window, in which it stays under 1 just above the plasmon, is looked for only where the plasmon lies under 5 eV.", "The absorption of a small sphere of it in water has no strong, clear peak between 0.5 and 5 eV, but rises to 114 μm² per μm³ by 5 eV. The sphere's plasmon needs ε₁ near −3.5 and a small ε₂.", "From 1.25 eV to 1.75 eV, ε₁ is negative for one polarisation and positive for another, and that is the widest of several such stretches. But to count as hyperbolic it has to be larger in size than ε₂ in both, and no such range is 0.05 eV wide. Within that stretch it comes nearest at 1.43 eV, where ε is −3.5 + 33i across c and 3.0 + 28i along c."]}, "run_times": {"this_property": ["r²SCAN single point with independent-particle optics (18 atoms, 150 k-points, 358 bands, k·p interpolation between the k-points): 3.3 min on 4 vCPUs (AMD EPYC)."]}}